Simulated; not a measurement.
{"formula": "Ti2BN", "space_group": "Cmcm", "property": "phonon-limited electrical resistivity", "method": {"name": "Harmonic phonons and their coupling to the electrons by linear response in r²SCAN, without spin–orbit coupling, and then the Boltzmann equation, whose result our own script scales to the converged plasma energy", "program": "dft", "known_error": "In our tests it gave 0.35 to 1.6 times the measured resistivities of 37 compounds, and typically 0.85 times."}, "notes": ["The mesh of phonons stands for a supercell 12 Å wide. The electrons' smearing of 0.4 eV, with which the phonons were calculated, can hide a weak charge-density wave. For the sums over the Fermi surface, the phonons and their coupling were interpolated onto a much denser mesh.", "The resistivity that is given without an axis is the inverse of the conductivity's mean over directions, the mean free path is a mean too, and the plasma energy a root mean square.", "The mean free path isn't scaled to the converged plasma energy, and its convergence with the mesh for the Fermi surface wasn't checked. With an eighth of the points on the mesh for the Fermi surface, the resistivity comes out within 1%, and the wire's differs by under 1%. The full mesh's density of states is within 3% of the converged one. The phonons' own mesh wasn't refined. At q = (0, 1, 0), q = (0, 1, 0.5), q = (0.5, 0.5, 0) and q = (0.5, 0.5, 0.5) in the reciprocal axes of the cell that is given, where a distortion would double the primitive cell, the phonons are merely interpolated, so an instability there could be missed.", "In our tests on 20 superconductors, λ in r²SCAN was typically 1.5 times the value inferred from experiment."], "values": {"resistivity_300K_microohm_cm": 28, "resistivity_by_axis_300K_microohm_cm": {"a": 31, "b": 32, "c": 23}, "resistivity_rise_300K_percent_per_K": 0.45, "resistivity_77K_microohm_cm": 1.9, "resistivity_of_8nm_wire_along_best_of_three_axes_300K_microohm_cm": 37, "current_weighted_mean_free_path_300K_nm": 6.5, "drude_lifetime_300K_fs": 12, "electronic_thermal_conductivity_by_wiedemann_franz_300K_W_per_m_K": 26, "plasma_energy_eV": 3.8, "plasma_energy_by_axis_eV": {"a": 3.9, "b": 3.1, "c": 4.2}, "root_mean_square_fermi_speed_1e6_m_per_s": 0.39, "states_of_both_spins_at_fermi_level_per_eV_per_atom": 0.37, "electron_phonon_coupling_lambda": 0.37, "transport_electron_phonon_coupling": 0.49, "phonon_energy_below_which_half_of_the_transport_coupling_lies_meV": 31, "phonon_energy_below_which_half_of_the_resistivity_at_77K_lies_meV": 24}, "structure": {"cell": {"a": 3.137, "b": 17.101, "c": 3.01}, "sites": [["Ti", "4c", 0, 0.072, 0.25], ["Ti", "4c", 0, 0.3078, 0.25], ["B", "4c", 0, 0.4721, 0.25], ["N", "4c", 0, 0.1891, 0.25]], "relaxed_in": "r²SCAN", "starting_structure": "a calculated one from the Alexandria database"}, "ground_state": {"method": "r²SCAN", "program": "dft", "energy_above_hull_meV_per_atom": 19, "magnetic_order": "none"}, "notes_on_the_results": {"notes": ["In μΩ cm, the resistivity is 1207 times the transport coupling, λ_tr, over the square of the plasma energy in eV, times 0.81 for how fully 300 K excites the phonons, and times 0.84 for the rest: the current favours the states that scatter least, and the bands change within kT of the Fermi level. The rise with temperature and the value at 77 K are by Ziman's formula, which at 77 K lay 10 to 80% above the full Boltzmann equation in our tests.", "The wire is a square one along c, the best of three directions at right angles, whose walls scatter every electron diffusely. Wires in other directions may differ: in our two tests on cubic metals, they gave up to 7% more in NiAl, and about twice as much in ReO₃."]}, "run_times": {"this_property": ["r²SCAN single point, 2 runs (8 atoms): 6 s (120 k-points) and 38 s (1,024 k-points) on 4 vCPUs.", "r²SCAN relaxation (8 atoms, 480 k-points, 4 steps): 12 s on 4 vCPUs (Intel Xeon 6975P-C).", "r²SCAN DFPT electron–phonon coupling with its ground state, Boltzmann resistivity and Eliashberg equations (8 atoms, 540 k-points, 20-point q-mesh, 10,240-point fine k- and q-mesh): 30 min on 60 vCPUs (Intel Xeon).", "Together these used 30 vCPU-hours."]}}